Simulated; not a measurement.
{"formula": "Cs4PuCl7", "space_group": "C2/m", "property": "band gap", "method": {"name": "HSE06, without phonons or spin–orbit coupling", "program": "dft", "known_error": "We have no test on such magnets, and in our tests on four magnetic dioxides of actinides HSE06 missed the measured gap by 0.3 eV on average."}, "notes": ["The least direct gap is taken within one spin.", "Spin–orbit coupling, which is left out, splits a partly filled f shell, and may change this gap markedly.", "Coordinates of k are in the reciprocal axes of the conventional cell.", "The remaining notes are on the crystal's structure and ground state.", "A partly filled 5f shell has several states in r²SCAN, and a calculation can end in one that is up to 0.1 eV per atom above the lowest, with another gap and another ranking of the magnetic orders.", "r²SCAN puts the filled 5f levels of plutonium too high and the empty ones too low, so the real gap may be much wider than r²SCAN's, as it was by 1.5 to 2 eV in our tests of three dioxides.", "r²SCAN+rVV10 can choose the wrong magnetic order, or give one to a crystal that really has none."], "caution": "The crystal's structure or ground state is in some doubt; see the notes after the results.", "structure": {"cell": {"a": 23.724, "b": 5.523, "c": 7.424, "beta": 104.4}, "sites": [["Cs", "4i", 0.301, 0, 0.7931], ["Cs", "4i", 0.418, 0, 0.3576], ["Pu", "2a", 0, 0, 0], ["Cl", "2b", 0, 0.5, 0], ["Cl", "4i", 0.0531, 0, 0.3614], ["Cl", "4i", 0.107, 0, 0.9366], ["Cl", "4i", 0.2797, 0, 0.2914]], "relaxed_in": "r²SCAN+rVV10", "starting_structure": "a calculated one from the Alexandria database"}, "values": {"band_gap_eV": 3.49, "gap_type": "indirect", "valence_top_at": "Γ", "conduction_bottom_at": "zone-boundary point k = (0.5, 0.5, −0.5)", "least_direct_gap_eV": 3.66, "least_direct_gap_at": "zone-boundary point k = (0.5, 0.5, −0.5)", "band_gap_with_spin_orbit_eV": null}, "ground_state": {"method": "r²SCAN+rVV10", "program": "dft", "energy_above_hull_meV_per_atom": 94, "band_gap_eV": 0.98, "band_gap_with_spin_orbit_eV": 0.77, "magnetic_order": "ferromagnetic", "kind_of_order_is_decided_in_this_method": false}, "notes_on_the_results": {"notes": ["Both edges belong to the majority spin.", "HSE06 with spin–orbit coupling isn't set up here for magnets. The change that the coupling makes in r²SCAN+rVV10 would leave a gap of 3.28 eV, but what it does to this partly filled shell there needn't hold in HSE06.", "The remaining notes are on the crystal's structure and ground state.", "The ground state's moments on plutonium are the spins alone, without the orbital moments that spin–orbit coupling brings. The real moments on plutonium, and their order, may be quite different, or they may vanish.", "The magnetic order is undecided, since the lowest states are too close to rank with confidence.", "A run with spin–orbit coupling can settle in several states, so it was started both afresh and from the saved density of a run without the coupling. The start from the density gives the values with the coupling, since it ended 47 meV per Pu atom below the fresh start, which had a gap of 0.85 eV. These starts can't rule out a still lower state. Each run that read the density was on the DFT code, and its time includes a repeat of the run that saved it."]}, "run_times": {"this_property": ["HSE06 single point with band energies, 2 runs (12 atoms, 15 k-points, bands at 5 k-points, spin-polarised): 5.9 to 6.8 min each on 16 vCPUs (Intel Xeon).", "PBEsol+U single point, 2 runs (12 atoms, 6 k-points, spin-polarised): 22 to 33 s each on 4 vCPUs (Intel Xeon).", "PBEsol+U search for the lowest filling of the orbitals (12 atoms, 6 k-points, spin-polarised, light settings): 67 s on 4 vCPUs (Intel Xeon).", "Together these used 3.5 vCPU-hours."]}}